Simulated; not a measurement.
{"formula": "CsAgIn2Br8", "space_group": "P-3", "property": "electric field gradients and quadrupole couplings", "method": {"name": "r²SCAN+rVV10", "program": "dft", "known_error": "In our tests on 74 crystals, 83 quadrupole couplings of various elements lay typically 10% from the measured ones, and within 25% four times in five, though small ones can be far off."}, "notes": ["The gradients are for atoms at rest. Vzz is the tensor's principal value of largest size. A coupling is the size of eQVzz/h, for the isotope's tabulated quadrupole moment Q (Stone, IAEA, INDC(NDS)-0833, 2021). A site's number counts its element's sites in the structure's order.", "Spin–orbit coupling is left out, which can move the gradients at and beside In. In our tests it moved some heavy elements' by next to nothing, and Bi's in Bi₂Se₃ by over half.", "The remaining notes are on the crystal's structure and ground state.", "r²SCAN+rVV10 puts Cu's and Ag's filled d levels too high, so such a compound's gap is typically 1 to 2 eV too narrow, and can close."], "structure": {"cell": {"a": 6.893, "c": 9.795}, "sites": [["Cs", "1a", 0, 0, 0], ["Ag", "1b", 0, 0, 0.5], ["In", "2d", "1/3", "2/3", 0.2556], ["Br", "2d", "1/3", "2/3", -0.002], ["Br", "6g", 0.0223, 0.3418, 0.6714]], "relaxed_in": "r²SCAN+rVV10", "starting_structure": "a calculated one from the Alexandria database"}, "values": {"sites": {"Cs": {"Vzz_1e21_V_per_m2": 0.33, "asymmetry": 0.0, "isotope": "133Cs", "quadrupole_coupling_size_MHz": 0.028, "highest_NQR_line_MHz": 0.006}, "Ag": {"Vzz_1e21_V_per_m2": -0.83, "asymmetry": 0.0}, "In": {"Vzz_1e21_V_per_m2": 0.39, "asymmetry": 0.0, "isotope": "115In", "quadrupole_coupling_size_MHz": 7.23, "highest_NQR_line_MHz": 1.2}, "Br1": {"Vzz_1e21_V_per_m2": 34.9, "asymmetry": 0.0, "Vzz_axis": "along c (towards a neighbouring In)", "isotope": "79Br", "quadrupole_coupling_size_MHz": 261, "highest_NQR_line_MHz": 130}, "Br2": {"Vzz_1e21_V_per_m2": 35.2, "asymmetry": 0.21, "Vzz_axis": "towards a neighbouring In", "isotope": "79Br", "quadrupole_coupling_size_MHz": 263, "highest_NQR_line_MHz": 132}}}, "ground_state": {"method": "r²SCAN+rVV10", "program": "dft", "energy_above_hull_meV_per_atom": 30, "magnetic_order": "none"}, "notes_on_the_results": {"notes": ["By Löwdin's projections, Br1's p orbital along the axis of Vzz holds 1.58 electrons, and the two across it 1.88 each on average; Br2's p orbital along the axis of Vzz holds 1.58 electrons, and the two across it 1.89 each on average. These counts move charge from anions to cations, so they compare only between sites with like neighbours, and to about 0.03 electron. In our tests such counts followed large changes of a gradient, but not always those of about 10%."]}, "run_times": {"this_property": ["r²SCAN+rVV10 single point with electric field gradients (12 atoms, 150 k-points): 10 s on 16 vCPUs (Intel Xeon).", "r²SCAN+rVV10 single point (12 atoms, 150 k-points): 10 s on 16 vCPUs (Intel Xeon).", "Together these used 5.3 vCPU-minutes."]}}